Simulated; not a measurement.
{"formula": "Ba4Nb2O9", "space_group": "P6_3/m", "property": "point defect", "of": {"defect": "Cl on O's site", "site": ["O", "12i", 0.1101, 0.3553, 0.6088]}, "method": {"name": "DD-RSH-CAM supercell at one k-point, with the atoms held where r²SCAN left them after a search in PBEsol, and corrected for its size", "program": "VASP 6.6.1, with our DFT code for the band gap and the permittivities, and pydefect 0.10.1 for the correction", "known_error": "Seventeen donors' levels were 0.19 eV from measured ones on average, but the six deeper than 0.1 eV were 0.4 off and the worst 1.7."}, "notes": ["Charges from +1 to −1 were calculated, in a supercell of 90 atoms whose images lie 10.5 Å apart. There, at one mean-value k-point, away from Γ, VASP relaxed nine defect structures with PBEsol, and then, with r²SCAN, the best at each charge that the defect held. A relaxation stops, often at its first step in the second functional, once it is predicted to gain under 4 meV more in the first or 8 meV in the second, and that gain is counted. One that runs out of steps may have up to 50 meV left. The size correction (after Kumagai and Oba) uses a static permittivity of 13 to 21 by axis. Of two sites it is on the one that is lowest at a charge of +1, by 0.46 eV in PBEsol. Its other charges were started only there, and on another site its levels may differ.", "VASP then ran DD-RSH-CAM on three of the defect's structures and on the perfect cell, with the atoms held. Those are the states that were stable in r²SCAN or might become so, and the hybrid hasn't tested any other charge. The valence-band top is the perfect cell's highest level, moved by r²SCAN's step from its k-point to the true top, and the gap of 6.7 eV is DD-RSH-CAM's by our DFT code. DD-RSH-CAM's share of exact exchange falls from 100% at short range to 27% at long range, which is the inverse of the crystal's electronic permittivity, and is half way between at 0.4 Å. Where a band edge is made of d levels whose shell isn't full, DD-RSH-CAM's gap can be far too wide: by 1 to 3 eV in the monoxides from MnO to NiO (Liu et al., 2020, J. Phys.: Condens. Matter 32, 015502). In our tests it is 0.7 eV too wide in TiO₂, whose shell is empty, and in LiCoO₂, whose cobalt has no moment, it is 6.5 eV where HSE06 gives 4.2.", "Only the nearest neighbours are listed, so longer bonds may be left out.", "The remaining notes are on the crystal's structure and ground state.", "In a wide-gap oxide of Ti, V, Nb, Ta, Mo or W, the gap in r²SCAN is typically 0 to 15% below the measured edge of absorption, by our tests."], "structure": {"cell": {"a": 6.089, "c": 16.547}, "sites": [["Ba", "2a", 0, 0, 0.25], ["Ba", "2b", 0, 0, 0], ["Ba", "4f", "1/3", "2/3", 0.1351], ["Nb", "4f", "1/3", "2/3", 0.6591], ["O", "6h", 0.4733, 0.0431, 0.25], ["O", "12i", 0.1101, 0.3553, 0.6088]], "relaxed_in": "r²SCAN", "starting_structure": "a calculated one from the Materials Project"}, "values": {"host_band_gap_eV": 6.74, "stable_charges": [1, 0, -1], "transition_levels": [{"charges": "+1/0", "above_valence_band_eV": 4.79, "below_conduction_band_eV": 1.95}, {"charges": "0/-1", "above_valence_band_eV": 5.34, "below_conduction_band_eV": 1.4}]}, "ground_state": {"method": "r²SCAN", "program": "our DFT code", "energy_above_hull_meV_per_atom": 0, "magnetic_order": "none"}, "notes_on_the_results": {"notes": ["As the Fermi level rises through the gap, the defect's charge goes from +1 to 0, then −1. (+1/0) lies 4.79 eV above the valence-band top and 1.95 eV below the conduction-band bottom. (0/−1) lies 5.34 eV above the valence-band top and 1.40 eV below the conduction-band bottom.", "Counting from the valence-band top, the study from r²SCAN's energies, in HSE06's gap of 5.2 eV, has (+1/0) at 3.72 eV; (0/−1) at 4.14 eV. That puts (+1/0) 1.44 eV and (0/−1) 1.01 eV below HSE06's conduction-band bottom.", "At a charge of +1, it has 1 Nb at 2.63 Å, 4 Ba at 2.97 to 3.65 Å and 2 O at 2.97 to 3.04 Å, where O had 1 Nb at 1.89 Å, 2 Ba at 2.63 to 2.67 Å and 2 O at 2.93 Å, and lies 1.3 Å off the site. At a charge of 0, with one unpaired electron and 71% of the atoms' spin on one Nb, it has 1 Nb at 2.65 Å, 2 O at 2.97 to 3.07 Å and 4 Ba at 2.98 to 3.54 Å, where O had 1 Nb at 1.89 Å, 2 Ba at 2.63 to 2.67 Å and 2 O at 2.93 Å, and lies 1.4 Å off the site. At a charge of −1, it has 1 Nb at 2.66 Å, 2 O at 2.95 to 3.09 Å and 4 Ba at 2.98 to 3.54 Å, where O had 1 Nb at 1.89 Å, 2 Ba at 2.63 to 2.67 Å and 2 O at 2.93 Å, and lies 1.4 Å off the site."]}, "run_times": {"this_property": ["Our DFT code, r²SCAN DFPT permittivity and Born charges with their ground state (30 atoms, 32 k-points, further k-points of its own for the field's response): 26 s on 16 vCPUs (AMD EPYC).", "Our DFT code, RPA@r²SCAN dielectric matrix at one q-point with its ground state (30 atoms, 4 k-points, 2,217 empty bands, 100 eV screening cutoff): 2.6 min on 16 vCPUs (AMD EPYC).", "Our DFT code, DD-RSH-CAM single point (30 atoms, 18 k-points): 2.0 min on 16 vCPUs (AMD EPYC).", "Our DFT code, DD-RSH-CAM's screened stand-in single point with band energies (30 atoms, 18 k-points, bands at 1 k-point): 2.1 min on 16 vCPUs (AMD EPYC).", "Our DFT code, r²SCAN single point (30 atoms, 32 k-points): 15 s on 4 vCPUs (AMD EPYC).", "Our DFT code, HSE06 single point with band energies (30 atoms, 18 k-points, bands at 1 k-point): 1.8 min on 16 vCPUs (AMD EPYC).", "Our DFT code, r²SCAN single point with band energies (30 atoms, 50 k-points, bands at 4 k-points): 17 s on 4 vCPUs (AMD EPYC).", "Our DFT code, r²SCAN DFPT Γ-point phonons, permittivity and Born charges with their ground state (30 atoms, 32 k-points, further k-points of its own for the field's response): 1.8 min on 16 vCPUs (AMD EPYC).", "pydefect, finite-size charge corrections, 10 runs: 2 to 4 s each on 4 vCPUs, summing to 30 s.", "Its runs, timed or not, include those on the perfect crystal, and the semilocal search for the defect's structures."]}}